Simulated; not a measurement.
{"formula": "LiSrSmS3", "space_group": "C2/m", "property": "effective masses", "method": {"name": "r²SCAN without spin–orbit coupling or phonons, as the bare bands' conductivity masses, averaged over each edge's carriers at 300 K", "program": "Our DFT code and BoltzTraP2 26.3.1", "known_error": "We have no test with 4f electrons in the core, and in our tests against HSE06 with spin–orbit coupling, r²SCAN's mean masses were 8% off for the electrons of 12 semiconductors and 13% off for the holes of nine, which were mostly too light."}, "notes": ["A carrier's mass is the harmonic mean over directions.", "The distance to the next band is the least at one k-point, among the states within 0.1 eV of the edge.", "Real 4f levels, which are left out, can lie within the gap, and then take the place of a band edge.", "Coordinates of k are in the reciprocal axes of the conventional cell.", "The remaining notes are on the crystal's structure and ground state.", "Sm is calculated as trivalent, with its 4f electrons held in the core, so their moment and levels are left out. Its PAW file is pslibrary's, regenerated with an added f projector that was set by agreement with VASP.", "Sm's empty 4f level may really lie below the conduction band, and narrow the gap.", "The gap in r²SCAN is typically 20 to 30% too narrow, by our tests."], "caution": "Some of these results are doubtful; see the notes after them.", "structure": {"cell": {"a": 17.199, "b": 4.019, "c": 8.372, "beta": 104.28}, "sites": [["Li", "4i", -0.0022, 0, 0.7001], ["Sr", "4i", 0.3673, 0, 0.9347], ["Sm", "4i", 0.3342, 0, 0.4081], ["S", "2a", 0, 0, 0], ["S", "2d", 0, 0.5, 0.5], ["S", "4i", 0.1662, 0, 0.3565], ["S", "4i", 0.1757, 0, 0.8216]], "relaxed_in": "r²SCAN", "starting_structure": "a calculated one from the Open Quantum Materials Database"}, "values": {"electron_mass_mₑ": 0.44, "electron_masses_by_direction_mₑ": {"along b": 0.3, "along c": 0.4, "normal to the bc plane": 1.0}, "electron_density_of_states_mass_mₑ": 0.48, "effective_density_of_conduction_states_at_300_K_per_cm3": 8.4e+18, "conduction_bottom_at": "zone-boundary point k = (1, 0, 0)", "distance_to_the_next_conduction_band_eV": 0.79, "hole_mass_mₑ": 1.5, "hole_masses_by_direction_mₑ": {"at 16° from [101]": 0.7, "at 23° from [10−1]": 2.4, "along b": 4.8}, "hole_density_of_states_mass_mₑ": 3.1, "effective_density_of_valence_states_at_300_K_per_cm3": 1.4e+20, "valence_top_at": "zone-boundary point k = (1, 0, −0.5)", "distance_to_the_next_valence_band_eV": 0.08}, "ground_state": {"method": "r²SCAN", "program": "our DFT code", "energy_above_hull_meV_per_atom": 0, "magnetic_order_without_4f_moments": "none"}, "notes_on_the_results": {"notes": ["HSE06 puts the valence top at Γ, so the holes' masses may differ from these."]}, "run_times": {"this_property": ["Our DFT code, r²SCAN single point with band energies, 5 runs (12 atoms, 36 k-points): from 8 s (bands at 58 k-points) to 23 s (bands at 320 k-points) on 16 vCPUs (Intel Xeon), summing to 71 s.", "Our DFT code, r²SCAN single point with band energies, 2 runs (12 atoms, 36 k-points): 6 s (bands at 1 k-point) and 19 s (bands at 53 k-points) on 4 vCPUs (Intel Xeon).", "BoltzTraP2, band interpolation and Boltzmann transport (12 atoms, 5 bands, 616 irreducible k-points): 42 s on 4 vCPUs (AMD EPYC).", "Together these used 23 vCPU-minutes."]}}